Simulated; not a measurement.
{"formula": "BiInMoO6", "space_group": "P-31c", "property": "refractive index and optical absorption", "method": {"name": "r²SCAN by independent particles, moved to HSE06's gap, without excitons, local fields, phonons or spin–orbit coupling", "program": "dft", "known_error": "In our tests on 54 crystals with direct gaps over 1.2 eV, it missed the refractive index measured below the gap by 3% on average, while Abbe numbers were about a quarter too high, and absorption near the edge was often only half the measured."}, "notes": ["If p, d or f levels of Bi form a band edge, spin–orbit coupling mixes them, which can brighten a weak or forbidden transition, though not one that parity forbids, and can shrink the spread between polarisations.", "The onsets share the error of HSE06's gap. In our tests on 31 oxides and halides of Zn, Cd, Ga, In, Ge, Sn or Sb, HSE06's gap was nearly always narrower than the measured one, by 0.55 eV on average."], "caution": "Some of these results are doubtful; see the notes after them.", "values": {"refractive_index_at_long_wavelengths": 2.58, "electronic_permittivity": 6.68, "refractive_index_at_589_nm": 2.91, "refractive_index_at_589_nm_by_polarisation": {"across c": 2.9, "along c": 2.94}, "birefringence_at_long_wavelengths": 0.022, "birefringence_at_589_nm": 0.045, "abbe_number": null, "onset_of_direct_absorption_at_1_per_μm_eV": 2.5, "onset_above_band_gap_eV": 0.86, "onset_of_direct_absorption_at_10_per_μm_eV": 2.74, "direct_absorption_at_589_nm_per_μm": 0.15, "efficiency_of_an_ideal_solar_cell_0.5_μm_thick_by_direct_absorption_percent": 9.1}, "structure": {"cell": {"a": 5.397, "c": 9.667}, "sites": [["Bi", "2b", 0, 0, 0], ["In", "2c", "1/3", "2/3", 0.25], ["Mo", "2d", "2/3", "1/3", 0.25], ["O", "12i", 0.0316, 0.3798, 0.6376]], "relaxed_in": "r²SCAN", "starting_structure": "a calculated one from the Alexandria database"}, "ground_state": {"method": "r²SCAN", "program": "dft", "energy_above_hull_meV_per_atom": 134, "magnetic_order": "none"}, "notes_on_the_results": {"notes": ["Every transition is moved up by 0.68 eV, which makes the least direct gap 1.98 eV, as in HSE06. The band gap in HSE06 is 1.64 eV, and without phonons nothing is absorbed between the two.", "The transition across r²SCAN's least direct gap, at Γ, is weak: its Kane energy 2|p|²/m is 0.11 eV, as a mean over polarisations (0.00 across c and 0.34 along c). The first transition at that point whose mean Kane energy is 1 eV or more lies 1.86 eV higher.", "Direct absorption that is under 1 per μm, but can still matter in a thick piece, begins at the least direct gap of 1.98 eV.", "Some polarisation reaches 1 per μm at 2.48 eV, and at 2.64 eV all of them do, a spread of 0.16 eV. By axis, it is first reached at 2.48 eV across c and 2.64 eV along c.", "Up to 9 eV, the mean ε₂, smoothed by 0.1 eV, has peaks of 7.7 at 2.9 eV, 7.8 at 4.3 eV and 5.7 at 7.0 eV.", "Light of 589 nm lies above the direct gap, so the index there is the real part of a complex one, which we haven't tested and which can change fast with the wavelength. The mean index rises by 0.5039 from 656 to 486 nm, for an Abbe number of 3.8, which doesn't count, since the crystal absorbs at or near those wavelengths.", "Sunlight (AM1.5G) offers 24.3 mA/cm² above the band gap of 1.64 eV, of which a film 500 nm thick on a mirror, with no reflection at its front, absorbs 7.5 by direct transitions. With only the radiative loss of a perfect absorber with that gap, a film's efficiency would be 9.1%. With so indirect a gap a real film also absorbs with a phonon's help, as silicon does, and could be far more efficient.", "Spin–orbit coupling, which is left out, narrows the least direct gap by 0.08 eV, and may move the onsets by as much.", "The remaining notes are on the crystal's structure and ground state.", "At its size, the gap in r²SCAN is typically 20 to 40% too narrow, by our tests, and can be under half the real one."]}, "run_times": {"this_property": ["HSE06 single point with band energies (18 atoms, 75 k-points, bands at 4 k-points): 37 s on 16 vCPUs (AMD EPYC).", "r²SCAN single point with independent-particle optics (18 atoms, 75 k-points, 142 bands, k·p interpolation between the k-points): 44 s on 4 vCPUs (AMD EPYC).", "r²SCAN single point with independent-particle optics (18 atoms, 75 k-points, 1 k-point for the optics, 34 empty bands): 12 s on 4 vCPUs (AMD EPYC).", "Together these used 14 vCPU-minutes."]}}